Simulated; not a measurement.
{"formula": "Pt3Cu3Ga2", "space_group": "Pmmm", "property": "relaxed structure and formation energy", "method": {"name": "r²SCAN", "program": "our DFT code", "known_error": "On alloys and other crystals with few anions or none in our tests, it missed measured formation enthalpies by 0.05 eV per atom and volumes by 1.5% on average. Its competing phases and elements may have used any of our builds. Put on one zero, their energies agreed within 0.13 meV per atom in nine of ten, but about one magnetic run in fifty ended in another state."}, "notes": ["A learned potential took the relaxation's first steps, and DFT finished it. No distortion of lower symmetry was looked for, except any that an order of spins or orbitals brings, so the crystal may be unstable against one.", "The values with spin–orbit coupling rest on a further run, with no atom moved. All the others leave it out. In our tests on six compounds, our DFT code and VASP differed by 0.01 eV per atom on average in the coupling's effect on the formation energy.", "The hull is built from a list of measured and predicted phases of these elements, in the same method. Most of those were relaxed by a learned potential and then loosely by DFT, which in a few left the potential's cell as it was.", "In our tests the cohesive energies of 22 transition metals missed by 0.4 eV per atom on average, and a compound carries its elements' errors in proportion.", "The states at the Fermi level are averaged over about 0.1 eV.", "A label such as Pt1 counts that element's sites, in the structure's order.", "The formation energy is relative to fcc Pt, fcc Cu and α-Ga.", "Our list of phases has no other structure of this formula, so none was compared."], "structure": {"cell": {"a": 3.869, "b": 3.909, "c": 7.19}, "sites": [["Pt", "1a", 0, 0, 0], ["Pt", "1c", 0, 0, 0.5], ["Pt", "1f", 0.5, 0.5, 0], ["Cu", "1h", 0.5, 0.5, 0.5], ["Cu", "2r", 0, 0.5, 0.2559], ["Ga", "2s", 0.5, 0, 0.25]], "relaxed_in": "r²SCAN", "before_relaxation": {"source": "a calculated one from the Alexandria database", "space_group": "Pmmm", "cell": {"a": 3.918, "b": 3.946, "c": 7.278}, "sites": [["Pt", "1a", 0, 0, 0], ["Pt", "1c", 0, 0, 0.5], ["Pt", "1f", 0.5, 0.5, 0], ["Cu", "1h", 0.5, 0.5, 0.5], ["Cu", "2r", 0, 0.5, 0.2551], ["Ga", "2s", 0.5, 0, 0.2506]]}}, "values": {"formation_energy_eV_per_atom": -0.424, "energy_above_hull_meV_per_atom": 26, "cohesive_energy_eV_per_atom": 4.72, "band_gap_eV": 0.0, "states_at_fermi_level_per_eV_per_atom": 0.23, "unenhanced_sommerfeld_coefficient_mJ_per_K2_per_mol_of_atoms": 0.54, "density_g_per_cm3": 13.98, "volume_Å3_per_atom": 13.59, "magnetic_order": "none", "formation_energy_with_spin_orbit_eV_per_atom": -0.404, "band_gap_with_spin_orbit_eV": 0.0, "states_at_fermi_level_with_spin_orbit_per_eV_per_atom": 0.23, "dimensions_of_bonding": 3, "is_polar": false, "nearest_neighbours_Å": {"Cu–Cu": 2.61, "Pt–Cu": 2.63, "Pt–Ga": 2.64}, "neighbours": {"Pt1": "4 Ga at 2.64 Å, 4 Cu at 2.68 Å and 4 Pt at 2.75 Å [cuboctahedron]", "Pt2": "8 Cu (4 at 2.63 and 4 at 2.75 Å) and 4 Ga at 2.64 Å [cuboctahedron]", "Pt3": "4 Ga at 2.66 Å, 4 Cu at 2.67 Å and 4 Pt at 2.75 Å [cuboctahedron]", "Cu1": "4 Cu at 2.61 Å, 4 Ga at 2.66 Å and 4 Pt at 2.75 Å [cuboctahedron]", "Cu2": "2 Cu at 2.61 Å, 6 Pt (2 at 2.63, 2 at 2.67 and 2 at 2.68 Å) and 4 Ga at 2.75 Å [cuboctahedron]", "Ga": "6 Pt (4 at 2.64 and 2 at 2.66 Å) and 6 Cu (2 at 2.66 and 4 at 2.75 Å) [cuboctahedron]"}, "shortest_distances_of_other_pairs_Å": {"Ga–Ga": 3.59}, "lowest_mixture_of_other_formulas": [{"formula": "Pt2Cu5Ga", "space_group": "Pbam", "share_of_atoms": 0.5, "formation_energy_eV_per_atom": -0.285, "structure_is_from": "Alexandria"}, {"formula": "PtGa", "space_group": "P6_3/mmc", "share_of_atoms": 0.25, "formation_energy_eV_per_atom": -0.708, "structure_is_from": "Alexandria"}, {"formula": "Pt2CuGa", "space_group": "I4/mmm", "share_of_atoms": 0.25, "formation_energy_eV_per_atom": -0.521, "structure_is_from": "OQMD"}], "energy_above_that_mixture_meV_per_atom": 26}, "notes_on_the_results": {"notes": ["The relaxed crystal is itself among the listed phases, one from Alexandria.", "No lower state came from starting with parallel spins."]}, "run_times": {"relaxation_and_ground_state": ["The learned potential PET-MAD, first guess at the structure, which DFT may not use (8 atoms): 12 s on 4 vCPUs (Intel Xeon).", "Our DFT code, r²SCAN single point, 5 runs (8 atoms): from 8 s (294 k-points, light settings) to 21 s (810 k-points) on 4 vCPUs (AMD EPYC), summing to 68 s.", "Our DFT code, r²SCAN relaxation, 2 runs (8 atoms): 9 s (336 k-points, 5 steps) and 13 s (810 k-points, 4 steps) on 16 vCPUs (AMD EPYC).", "Our DFT code, r²SCAN single point with band energies (8 atoms, 392 k-points, bands at 366 k-points): 10 s on 16 vCPUs (AMD EPYC).", "Our DFT code, r²SCAN single point with density of states (8 atoms, 160 k-points, 1,280-point k-mesh for the density of states): 24 s on 4 vCPUs (AMD EPYC).", "Our DFT code, r²SCAN+SOC single point with density of states (8 atoms, 160 k-points, 1,280-point k-mesh for the density of states): 24 s on 16 vCPUs (AMD EPYC).", "Together these used 22 vCPU-minutes."]}}